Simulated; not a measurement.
{"series": "A free film of cubic (Fm-3m) HfO2 with (100) faces, 6 layers of cations thick, at its crystal's own lattice, with n × (H2O taken up) on each face of the cell", "what_changes": "the number n", "about": "These values are gathered from the members' own records, and the series may have further members that aren't given here. A pair of members is compared in the methods that have both. The methods disagree on it if two put it in opposite orders, each by more than any stated margin, and it's otherwise too close to tell if one is within that margin. Signs are counted likewise. A percentage is null where the mean size is within the margin. Agreement between methods doesn't show that they're right.", "quantities": [{"quantity": "the film's energy over the compound's usual crystal, against free H2O at 0 K, in meV per cation", "methods_and_checks": ["Single points, in VASP unless another code is named, on r²SCAN+rVV10 structures that the learned potential PET-MAD searched, at 0 K with static nuclei. One-shot HSE06 is HSE06's energy and levels on r²SCAN+rVV10's orbitals, without self-consistency. r²SCAN+rVV10's adsorption energies of water, with no vibrations, against 10 heats measured on oxides' powders: 39% off on average (our mark is 25%), and 10 are too large in size; the changes between them are 59% off (mark 50%), and 26 of 33 go the right way. This missed our marks. r²SCAN+rVV10's adsorption energies of water and ammonia, with no vibrations, against 6 from thermal desorption off single faces of TiO2 and MgO: 24% off on average (our mark is 25%), and 5 are too large in size; the changes between them are 40% off (mark 50%), and 6 of 6 go the right way. This met our marks. r²SCAN+rVV10's surface energies with water, against 7 measured on powders: 62% off on average (our mark is 25%), and 0 are too large in size; the changes between them are 92% off (mark 50%), and 13 of 17 go the right way. This missed our marks. A search with twice the effort, from another seed, found a lower form, by over 0.02 J/m², in 3 of 34 films with an ending or moved ions that keep their phase. The largest gain was 0.09 J/m², or 8% of their mean surface energy. The records give the forms so found, but a film with no such start may have missed as much."], "members": [{"member": "n = 1", "note": "It has left its phase, as it was cut, and its middle fits the monoclinic (P2₁/c) crystal.", "r²SCAN+rVV10": 210.0, "r²SCAN": 175.0, "PBEsol": 154.9, "LDA": 121.4, "one-shot HSE06": 167.1, "HSE06": 164.6}, {"member": "n = 2", "note": "It has left its phase, as it was cut, and its middle fits the polar orthorhombic (Pca2₁) crystal. The first empty level of the film lies so near the vacuum's that it may be a state of the vacuum.", "r²SCAN+rVV10": 60.0, "r²SCAN": 62.5, "PBEsol": 39.7, "LDA": -57.0, "one-shot HSE06": 105.2, "HSE06": 103.5}], "agreement": {"margin": 3.0, "all methods": {"on_each_member's_sign": {"agree": 1, "disagree": 1}, "on_each_pair's_order": {"agree": 1, "disagree": 0}}, "r²SCAN against r²SCAN+rVV10": {"on_each_member's_sign": {"agree": 2, "disagree": 0}, "on_each_pair's_order": {"agree": 1, "disagree": 0}, "mean_difference": -16.2, "mean_absolute_difference_as_percent_of_the_mean_size": 13.9, "mean_absolute_difference_in_changes_between_members_as_percent_of_their_mean_size": 25.0}, "PBEsol against r²SCAN+rVV10": {"on_each_member's_sign": {"agree": 2, "disagree": 0}, "on_each_pair's_order": {"agree": 1, "disagree": 0}, "mean_difference": -37.7, "mean_absolute_difference_as_percent_of_the_mean_size": 27.9, "mean_absolute_difference_in_changes_between_members_as_percent_of_their_mean_size": 23.2}, "LDA against r²SCAN+rVV10": {"on_each_member's_sign": {"agree": 1, "disagree": 1}, "on_each_pair's_order": {"agree": 1, "disagree": 0}, "mean_difference": -103.0, "mean_absolute_difference_as_percent_of_the_mean_size": 76.1, "mean_absolute_difference_in_changes_between_members_as_percent_of_their_mean_size": 18.9}, "one-shot HSE06 against r²SCAN+rVV10": {"on_each_member's_sign": {"agree": 2, "disagree": 0}, "on_each_pair's_order": {"agree": 1, "disagree": 0}, "mean_difference": 1.15, "mean_absolute_difference_as_percent_of_the_mean_size": 32.6, "mean_absolute_difference_in_changes_between_members_as_percent_of_their_mean_size": 58.7}, "HSE06 against r²SCAN+rVV10": {"on_each_member's_sign": {"agree": 2, "disagree": 0}, "on_each_pair's_order": {"agree": 1, "disagree": 0}, "mean_difference": -0.95, "mean_absolute_difference_as_percent_of_the_mean_size": 32.9, "mean_absolute_difference_in_changes_between_members_as_percent_of_their_mean_size": 59.3}}}, {"quantity": "the film's gap, in eV", "methods_and_checks": ["Single points, in VASP unless another code is named, on r²SCAN+rVV10 structures that the learned potential PET-MAD searched, at 0 K with static nuclei. One-shot HSE06 is HSE06's energy and levels on r²SCAN+rVV10's orbitals, without self-consistency. The crystals' ionisation energies in HSE06, one-shot or self-consistent, against 9 from photoemission on oxides and GaN: 7% off on average (our mark is 10%), and 3 are too large in size; the changes between them are 71% off (mark 50%), and 24 of 27 go the right way. This missed our marks. A search with twice the effort, from another seed, found a lower form, by over 0.02 J/m², in 3 of 34 films with an ending or moved ions that keep their phase. The largest gain was 0.09 J/m², or 8% of their mean surface energy. The records give the forms so found, but a film with no such start may have missed as much. With hydrogen on the faces, the levels depend on which of several nearly tied arrangements is lowest. In 33 of our first 94 watered films with several forms, those within 0.1 eV of each other differed by over 0.5 eV in the vacuum's step, and by up to 1.9 eV, or 30% of an ionisation energy. One-shot gaps are wider than self-consistent ones by 10% in TiO2, 32% in CeO2, and within 5% of them in our other compounds that had both."], "members": [{"member": "n = 1", "note": "It has left its phase, as it was cut, and its middle fits the monoclinic (P2₁/c) crystal.", "r²SCAN+rVV10": 4.61, "one-shot HSE06": 5.84, "HSE06": 5.73}, {"member": "n = 2", "note": "It has left its phase, as it was cut, and its middle fits the polar orthorhombic (Pca2₁) crystal. The first empty level of the film lies so near the vacuum's that it may be a state of the vacuum.", "r²SCAN+rVV10": 4.92, "one-shot HSE06": 5.59, "HSE06": 5.54}], "agreement": {"margin": 0.05, "all methods": {"on_each_member's_sign": {"agree": 2, "disagree": 0}, "on_each_pair's_order": {"agree": 0, "disagree": 1}}, "one-shot HSE06 against r²SCAN+rVV10": {"on_each_member's_sign": {"agree": 2, "disagree": 0}, "on_each_pair's_order": {"agree": 0, "disagree": 1}, "mean_difference": 0.95, "mean_absolute_difference_as_percent_of_the_mean_size": 19.9, "mean_absolute_difference_in_changes_between_members_as_percent_of_their_mean_size": 180.6}, "HSE06 against r²SCAN+rVV10": {"on_each_member's_sign": {"agree": 2, "disagree": 0}, "on_each_pair's_order": {"agree": 0, "disagree": 1}, "mean_difference": 0.87, "mean_absolute_difference_as_percent_of_the_mean_size": 18.3, "mean_absolute_difference_in_changes_between_members_as_percent_of_their_mean_size": 161.3}}}, {"quantity": "the energy of the change from the bare film, against free H2O at 0 K, in eV for each (H2O taken up)", "methods_and_checks": ["Single points, in VASP unless another code is named, on r²SCAN+rVV10 structures that the learned potential PET-MAD searched, at 0 K with static nuclei. One-shot HSE06 is HSE06's energy and levels on r²SCAN+rVV10's orbitals, without self-consistency. r²SCAN+rVV10's adsorption energies of water, with no vibrations, against 10 heats measured on oxides' powders: 39% off on average (our mark is 25%), and 10 are too large in size; the changes between them are 59% off (mark 50%), and 26 of 33 go the right way. This missed our marks. r²SCAN+rVV10's adsorption energies of water and ammonia, with no vibrations, against 6 from thermal desorption off single faces of TiO2 and MgO: 24% off on average (our mark is 25%), and 5 are too large in size; the changes between them are 40% off (mark 50%), and 6 of 6 go the right way. This met our marks. r²SCAN+rVV10's surface energies with water, against 7 measured on powders: 62% off on average (our mark is 25%), and 0 are too large in size; the changes between them are 92% off (mark 50%), and 13 of 17 go the right way. This missed our marks. A search with twice the effort, from another seed, found a lower form, by over 0.02 J/m², in 3 of 34 films with an ending or moved ions that keep their phase. The largest gain was 0.09 J/m², or 8% of their mean surface energy. The records give the forms so found, but a film with no such start may have missed as much."], "members": [{"member": "n = 1", "note": "It has left its phase, as it was cut, and its middle fits the monoclinic (P2₁/c) crystal.", "r²SCAN+rVV10": -4.664, "r²SCAN": -4.599, "PBEsol": -4.271, "LDA": -4.628, "one-shot HSE06": -4.408, "HSE06": -4.405}, {"member": "n = 2", "note": "It has left its phase, as it was cut, and its middle fits the polar orthorhombic (Pca2₁) crystal. The first empty level of the film lies so near the vacuum's that it may be a state of the vacuum.", "r²SCAN+rVV10": -2.782, "r²SCAN": -2.637, "PBEsol": -2.481, "LDA": -2.849, "one-shot HSE06": -2.39, "HSE06": -2.386}], "agreement": {"margin": 0.03, "all methods": {"on_each_member's_sign": {"agree": 2, "disagree": 0}, "on_each_pair's_order": {"agree": 1, "disagree": 0}}, "r²SCAN against r²SCAN+rVV10": {"on_each_member's_sign": {"agree": 2, "disagree": 0}, "on_each_pair's_order": {"agree": 1, "disagree": 0}, "mean_difference": 0.105, "mean_absolute_difference_as_percent_of_the_mean_size": 2.8, "mean_absolute_difference_in_changes_between_members_as_percent_of_their_mean_size": 4.3}, "PBEsol against r²SCAN+rVV10": {"on_each_member's_sign": {"agree": 2, "disagree": 0}, "on_each_pair's_order": {"agree": 1, "disagree": 0}, "mean_difference": 0.347, "mean_absolute_difference_as_percent_of_the_mean_size": 9.3, "mean_absolute_difference_in_changes_between_members_as_percent_of_their_mean_size": 4.9}, "LDA against r²SCAN+rVV10": {"on_each_member's_sign": {"agree": 2, "disagree": 0}, "on_each_pair's_order": {"agree": 1, "disagree": 0}, "mean_difference": -0.0155, "mean_absolute_difference_as_percent_of_the_mean_size": 1.4, "mean_absolute_difference_in_changes_between_members_as_percent_of_their_mean_size": 5.5}, "one-shot HSE06 against r²SCAN+rVV10": {"on_each_member's_sign": {"agree": 2, "disagree": 0}, "on_each_pair's_order": {"agree": 1, "disagree": 0}, "mean_difference": 0.324, "mean_absolute_difference_as_percent_of_the_mean_size": 8.7, "mean_absolute_difference_in_changes_between_members_as_percent_of_their_mean_size": 7.2}, "HSE06 against r²SCAN+rVV10": {"on_each_member's_sign": {"agree": 2, "disagree": 0}, "on_each_pair's_order": {"agree": 1, "disagree": 0}, "mean_difference": 0.327, "mean_absolute_difference_as_percent_of_the_mean_size": 8.8, "mean_absolute_difference_in_changes_between_members_as_percent_of_their_mean_size": 7.3}}}]}